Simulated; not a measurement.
{"formula": "K4NpO2(SO4)2Cl", "space_group": "P2/c", "property": "Bader charges", "method": {"name": "r²SCAN+U (U = 1 eV on Np), with Bader's analysis of the density", "program": "our DFT code", "known_error": "In our tests on over 100 crystals, our DFT code's and VASP's mean charges of an element differed by 0.01 e in the median, and by about 0.3 e at most, in perchlorates, where our DFT code's match a calculation with all the electrons."}, "notes": ["Sites are numbered by element in the order of the structure's list, and are given only where an element's atoms differ by 0.05 e or more.", "A Bader charge is not an oxidation state: in a salt it's usually smaller, and in an alloy it also counts how the atoms share the space.", "Our own script averages the atoms' charges, and gives any maximum of the density on a bond between two like atoms of a non-metal or metalloid to those atoms.", "The values leave out spin–orbit coupling.", "The remaining notes are on the crystal's structure and ground state.", "The ground state's moments on neptunium are the spins alone, without the orbital moments that spin–orbit coupling brings. The real moments on neptunium, and their order, may be quite different, or they may vanish.", "r²SCAN+U can choose the wrong magnetic order, or give one to a crystal that really has none."], "caution": "The crystal's structure or ground state is in some doubt; see the notes after the results.", "structure": {"cell": {"a": 10.029, "b": 4.532, "c": 15.547, "beta": 115.53}, "sites": [["K", "4g", 0.1654, 0.2339, 0.1062], ["K", "4g", 0.4352, 0.2289, 0.871], ["Np", "2e", 0, 0.7399, 0.25], ["S", "4g", 0.2033, 0.3465, 0.4318], ["Cl", "2f", 0.5, 0.2662, 0.25], ["O", "4g", 0.0849, 0.2317, 0.3388], ["O", "4g", 0.1529, 0.2613, 0.7159], ["O", "4g", 0.1708, 0.2568, 0.5113], ["O", "4g", 0.189, 0.3261, 0.9199], ["O", "4g", 0.3501, 0.2532, 0.4441]], "relaxed_in": "r²SCAN+U (U = 1 eV on Np)", "starting_structure": "a calculated one from the Materials Project"}, "values": {"mean_charges_e": {"K": 0.89, "Np": 2.68, "S": 4.06, "Cl": -0.85, "O": -1.35}, "charges_of_unlike_sites_e": {"O1": -1.42, "O2": -1.02, "O3": -1.44, "O4": -1.43, "O5": -1.44}, "mean_basin_volumes_Å3": {"K": 20.6, "Np": 15.8, "S": 3.5, "Cl": 40.4, "O": 16.9}}, "ground_state": {"method": "r²SCAN+U", "program": "our DFT code", "energy_above_hull_meV_per_atom": 0, "magnetic_order": "ferromagnetic", "kind_of_order_is_decided_in_this_method": false}, "notes_on_the_results": {"notes": ["The remaining notes are on the crystal's structure and ground state.", "The magnetic order is undecided, since the lowest states are too close to rank with confidence.", "An order of the f orbitals shifts atoms by up to 0.03 Å, which is averaged out in the structure that is given."]}, "run_times": {"this_property": ["Our DFT code, r²SCAN+U single point with Bader charges (36 atoms, 60 k-points, spin-polarised): 2.2 min on 16 vCPUs (AMD EPYC)."]}}